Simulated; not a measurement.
{"formula": "PbTe", "space_group": "Fm-3m", "property": "relaxed structure and ground state", "method": {"name": "vdW-DF-cx", "program": "VASP 6.6.1", "in_general": "The crystal is relaxed with density functional theory in VASP, a plane-wave PAW code, using vdW-DF-cx, a nonlocal van der Waals functional, with spin. DFT starts from a learned potential's guess (PET-MAD or PET-OMat) where that lies near the starting structure, and from the starting structure too where the guess goes far. A few collinear magnetic orders are tried wherever a moment survives, and the relaxation keeps the starting symmetry unless such an order lowers it. All this is at 0 K, for perfectly ordered crystals, without zero-point energy, spin–orbit coupling or a Hubbard U. VASP gives the energies, forces and stresses, and our own optimiser moves the atoms and the cell, with the stress corrected for the finite cutoff.", "caveats": ["Spin–orbit coupling, which is left out, may narrow or close this gap. In our tests on 186 insulators with lead, pooled over methods from PBE and r²SCAN to hybrids and G₀W₀, it took 0.3 eV off the gap in the median, and up to 1.4."]}, "structure": {"cell": {"a": 6.465}, "sites": [["Pb", "4a", 0, 0, 0], ["Te", "4b", 0.5, 0.5, 0.5]], "relaxed_in": "vdW-DF-cx", "starting_structure": "a measured one from the Crystallography Open Database", "before_relaxation": {"space_group": "Fm-3m", "cell": {"a": 6.454}, "sites": [["Pb", "4a", 0, 0, 0], ["Te", "4b", 0.5, 0.5, 0.5]]}}, "values": {"volume_Å3_per_atom": 33.78, "density_g_per_cm3": 8.23, "formation_energy_eV_per_atom": -0.369, "band_gap_eV": 0.72, "least_direct_gap_eV": 0.72, "magnetic_order": "none"}, "measured": ["Measured at 298 K: a = 6.454 Å (Noda et al., Acta Crystallographica C, 1987; COD 9011358). The relaxed volume is 0.5% larger."], "notes_on_the_results": {"notes": ["Relaxed PbTe: space group Fm-3m, 2 atoms in the primitive cell, 33.78 Å³ per atom, 8.23 g/cm³", "Neighbours: Pb has 6 Te at 3.23 Å [PbTe₆ octahedron]. Te has 6 Pb at 3.23 Å.", "Formation energy: −0.369 eV per atom, from fcc Pb (space group Fm-3m) and trigonal Te (space group P3_121).", "Magnetism: no moments survive from a start with parallel spins.", "Band gap (vdW-DF-cx): 0.72 eV, direct, at L. Spin–orbit coupling, which is left out, may narrow or close this gap. In our tests on 186 insulators with lead, pooled over methods from PBE and r²SCAN to hybrids and G₀W₀, it took 0.3 eV off the gap in the median, and up to 1.4."]}, "run_times": {"this_calculation": ["VASP, vdW-DF-cx single point, 2 runs (2 atoms): 11 s (7×7×7 k-mesh) and 14 s (4×4×4 k-mesh, spin-polarised, light settings) on 16 vCPUs (AMD EPYC).", "The learned potential PET-OMat, finite-difference Hessian to precondition DFT's relaxation (2 atoms): 7 s on 4 vCPUs (AMD EPYC).", "VASP, vdW-DF-cx relaxation (2 atoms, 5×5×5 k-mesh, 4 steps): 54 s on 16 vCPUs (Intel Xeon).", "VASP, vdW-DF-cx single point with band energies (2 atoms, 7×7×7 k-mesh, bands at 77 k-points): 22 s on 16 vCPUs (AMD EPYC).", "Together these used 27 vCPU-minutes."]}}